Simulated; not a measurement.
{"formula": "SrMn(CO3)2", "space_group": "R-3", "property": "electronic permittivity and Born charges", "method": {"name": "HSE06 perturbation theory, with the ions held, on the structure from r²SCAN+U (U = 1.7 eV on Mn), in its magnetic order and averaged over that order's domains", "program": "dft", "known_error": "In our tests of HSE06 on 15 magnetic insulators, beside four in which it gave no value or didn't finish, the electronic permittivity was typically 6% from the measured one, and no crystal's mean error was much over 10%, except in two compounds of Eu, whose values were 20 and 51% too high."}, "notes": ["The indices and the reflectance, at normal incidence, hold well below the gap and above the vibrations, and the polarisability is by Clausius and Mossotti's relation. A single permittivity is a mean over directions, and the single index and the reflectance follow from the mean electronic permittivity. The principal indices are listed lowest first, and the birefringence is their spread.", "Tensors have x along a and y in the plane of a and b, and a Born tensor is that of the atom at its site's listed position, with a row for each direction of the field.", "The structure's stability wasn't tested in HSE06.", "The remaining notes are on the crystal's structure and ground state.", "In our tests on oxides of divalent Mn or Ni, the gap in r²SCAN with a U was mostly too narrow, by up to 1.8 eV.", "r²SCAN+U can choose the wrong magnetic order, or give one to a crystal that really has none."], "structure": {"cell": {"a": 4.991, "c": 16.884}, "sites": [["Sr", "3a", 0, 0, 0], ["Mn", "3b", 0, 0, 0.5], ["C", "6c", 0, 0, 0.2423], ["O", "18f", 0.0448, 0.2771, 0.2436]], "relaxed_in": "r²SCAN+U (U = 1.7 eV on Mn)", "starting_structure": "a calculated one from the Alexandria database"}, "values": {"electronic_permittivity": 2.73, "refractive_index": 1.65, "principal_refractive_indices": [1.528, 1.713, 1.713], "birefringence": 0.186, "reflectance_below_the_gap": 0.061, "electronic_polarisability_Å3_per_formula_unit": 10.6, "electronic_permittivity_tensor": [[2.94, 0, 0], [0, 2.94, 0], [0, 0, 2.33]], "born_charges_e": [{"site": "Sr", "mean": 2.53, "tensor": [[2.5, 0.13, 0], [-0.13, 2.5, 0], [0, 0, 2.58]]}, {"site": "Mn", "mean": 2.5, "tensor": [[2.61, -0.21, 0], [0.21, 2.61, 0], [0, 0, 2.26]]}, {"site": "C", "mean": 2.33, "tensor": [[3.34, 0.11, 0], [-0.11, 3.34, 0], [0, 0, 0.31]]}, {"site": "O", "mean": -1.62, "tensor": [[-1.42, 0.45, 0.19], [0.49, -2.51, 0.14], [0.18, 0.1, -0.91]]}]}, "ground_state": {"method": "r²SCAN+U", "program": "dft", "energy_above_hull_meV_per_atom": 19, "magnetic_order": "antiferromagnetic"}, "run_times": {"this_property": ["HSE06 single point (20 atoms, 18 k-points, spin-polarised): 35 s on 16 vCPUs (AMD EPYC).", "HSE06 DFPT permittivity and Born charges with their ground state (20 atoms, 18 k-points, further k-points of its own for the field's response, spin-polarised): 2.8 min on 32 vCPUs (AMD EPYC).", "Together these used 98 vCPU-minutes."]}}